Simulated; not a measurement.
{"title": "First ligand exchange, on hydroxylated rutile SnO₂(110), with 4.7 terminal OH and 4.7 bridging OH per nm²: SnCl₄ binds at O–H and loses Cl as HCl", "sort": "first ligand exchange", "process": "Steps of this sort occur in a precursor's half-cycle of atomic layer deposition. These molecules and this surface are one of many combinations that were calculated for comparison, and need not be a working process.", "equation": "O–H* + SnCl₄ → O–SnCl₃* + HCl", "notation": "A star marks what is bound to the surface.", "surface": "hydroxylated rutile SnO₂(110), with 4.7 terminal OH and 4.7 bridging OH per nm²", "molecules": ["SnCl₄, tin tetrachloride", "HCl, hydrogen chloride"], "series": [{"series": "on several surfaces: SnCl₄ binds at X–H and loses Cl as HCl", "what_changes": "the surface", "here": "hydroxylated rutile SnO₂(110), with 4.7 terminal OH and 4.7 bridging OH per nm²"}, {"series": "on hydroxylated rutile SnO₂(110), with 4.7 terminal OH and 4.7 bridging OH per nm²: MCl₄ binds at O–H and loses Cl as HCl", "what_changes": "the central atom M", "here": "Sn"}, {"series": "on hydroxylated rutile SnO₂(110), with 4.7 terminal OH and 4.7 bridging OH per nm²: SnL₄ binds at O–H and loses L as HL", "what_changes": "the ligand L", "here": "Cl"}, {"series": "on hydroxylated rutile SnO₂(110), with 4.7 terminal OH and 4.7 bridging OH per nm²: a precursor of Sn binds at O–H and loses Cl as HCl", "what_changes": "the rest of the precursor", "here": "SnCl₄"}, {"series": "on hydroxylated rutile SnO₂(110), with 4.7 terminal OH and 4.7 bridging OH per nm²: SnCl₄ loses one Cl after another, the first as it arrives from the gas", "what_changes": "the number of ligands already lost", "here": 0}], "method": {"slab": "The slab was cut from the bulk crystal, with 4 trilayers, of which the lowest 2 are held. Water was split on it, at places that were sought with the learned potential PET-MAD and ranked in r²SCAN+rVV10. Its back has the same ending, which is held too. The cell has r²SCAN+rVV10's own lattice constants. Binding on this face changes with the number of layers. On the bare slab, split water is bound about 0.1 eV (6%) more weakly than with five or six. For this record DFT relaxed all but the 90 held atoms of the slab's 180 (Sn₄₈H₂₄O₁₀₈), in a periodic cell of 11.71 by 11.71 Å at 70° (1.29 nm²) that is 32.5 Å high.", "dft": "Plane-wave PAW DFT in our DFT code, with a cutoff of 540 eV (around which the plane waves fade out), the Γ point alone, Gaussian smearing of 0.01 eV and a dipole correction. Each gas is one molecule in a box, at the same cutoff. Structures were converged on r²SCAN+rVV10's own forces, to 0.03 eV/Å unless a doubt says otherwise, by our optimiser, in which a learned potential only chooses the next point. Each energy is then a single point with a search for lower electronic states, magnetic ones included. The values in HSE06-D3(BJ), rev-vdW-DF2, RPBE and ωB97M-V are such single points on r²SCAN+rVV10's structures, and not those methods' own minima or saddles. RPBE has no dispersion term, so can put a state that dispersion binds, as it does a large adsorbed molecule, far too high.", "search": "Paths were searched with the potential PET-MAD (PET-MAD-S 1.6, learned from r²SCAN without spin), with D3(BJ) added. From 28 choices of reacting atoms it relaxed 197 poses with the bonds half made, tried to climb from 32 of them to saddles, and drove the bonds from 20 other starts, and found 15 paths, repeats included. The choices were of these sorts: at an OH bonded to one Sn, with that group's own hydrogen; at an OH bonded to two Sn, with that group's own hydrogen; at an OH bonded to two Sn, with the proton of a neighbour, an OH bonded to one Sn; at an OH bonded to one Sn, with the proton of a neighbour, an OH bonded to one Sn; at an OH bonded to one Sn, with the proton of a neighbour, an OH bonded to two Sn; at an OH bonded to two Sn, with the proton of a neighbour, an OH bonded to two Sn; at an OH bonded to two Sn, with that group's own hydrogen, from a start that also touches an OH bonded to one Sn; at an OH bonded to one Sn, with that group's own hydrogen, from a start that also touches an OH bonded to two Sn; and 3 more. A second learned potential made 167 further searches for saddles and relaxed 200 poses of the adsorbed gas. 4 of the lowest paths were then tried in DFT. The record gives one that runs downhill from the gas if there is one, and otherwise the lowest, preferring those without side reactions. A lower path, or another reaction altogether, may exist. Any barrier between the gas and the path's start wasn't searched for in DFT.", "zero_point_terms": "They are harmonic, from the vibrations of 12 atoms at and around the reacting bonds, with all the others held. Each is for r²SCAN+rVV10's own states, and needn't suit a method whose value is between others.", "warnings": "The optimiser's points go through the program's interface for dynamics, which can warn of a trajectory's energy whenever the search jumps to an unrelated structure. A real change of electronic state at a given structure shows against its single point, and is then listed as a doubt."}, "known_errors": ["This sort of step missed our check against measurements. Against 4 measured apparent activation energies, of silanes with silica's OH and of water with Al–CH₃, with zero-point terms added, r²SCAN+rVV10 was off by 0.27 eV on average (31% of their mean size), and too low in 2. On the same structures the error was 0.26 eV (30%) in HSE06-D3(BJ), 0.28 eV (33%) in rev-vdW-DF2, 0.48 eV (56%) in RPBE. Of 5 differences over 0.3 eV between those cases, r²SCAN+rVV10 had the right sign in 3, and was off by 0.45 eV (55%) on average. One reference was measured in supercritical CO₂, and one is our slope through two measured rates. No barrier of a metal precursor, or on a nitride, was checked. As a rough test of energies, one molecule's ligand exchanges in r²SCAN+rVV10 released this share of a whole cycle's measured heat, which includes the film's condensation: 72% for Al₂O₃.", "In 97 random steps of this kind, searched with one potential, a second search with twice the tries found a path more than 0.1 eV lower, or one with no barrier, in 16, where barriers averaged 0.9 eV. Three slower ones hadn't ended, and neither search can find a mechanism that wasn't among its routes.", "On our structures, mostly of non-metals, VASP's single points repeated 133 of r²SCAN+rVV10's barriers to 0.008 eV on average (1% of their mean size), and 159 reaction energies to 0.012 eV (1%). A finer k-mesh moved such values by under 0.01 eV on average (under 1%), and by 0.17 eV at most.", "Energies are electronic ones, extrapolated to no smearing, with no zero-point, thermal or entropy terms and no spin–orbit coupling. They hold for this slab and coverage, and the slab's size wasn't varied for this case."], "doubts": ["Some of these results are doubtful; see the notes after them."], "reacting_bonds": {"site_and_mechanism": "at an OH bonded to one Sn, with the proton of a neighbour, an OH bonded to two Sn", "bonds_to_form": ["H167–Cl182", "Sn181–O174"], "bonds_to_break": ["O161–H167"], "pairs_that_the_search_drew_together": ["H175–O161"], "bonds_free_to_break_or_stay": ["Sn181–Cl182", "O174–H175"]}, "outcome": "No saddle was found. The path rose to a shallow minimum 0.24 eV above its start. So as far as it was followed, the step needs only the rise to the products apart. The rest of the way to the gas wasn't calculated.", "values": [{"quantity": "rise with no saddle", "definition": "The energy of the products apart less that of the adsorbed complex. r²SCAN+rVV10 found no saddle on the way. The other methods didn't test for one.", "eV": {"r²SCAN+rVV10": 1.22, "HSE06-D3(BJ)": 1.19, "rev-vdW-DF2": 0.92, "RPBE": 0.4, "ωB97M-V": 1.22}, "agreement": "The slab's 4 methods with dispersion span 0.30 eV, or 25% of r²SCAN+rVV10's value.", "zero_point_term_to_add_eV": {"r²SCAN+rVV10": -0.16}}, {"quantity": "largest rise", "definition": "Each method's own largest rise from one state to a later one, between the reactants and the products, among the states that it calculated. In r²SCAN+rVV10 it's from the adsorbed complex to the products apart.", "eV": {"r²SCAN+rVV10": 1.22, "HSE06-D3(BJ)": 1.19, "rev-vdW-DF2": 0.92, "RPBE": 0.94, "ωB97M-V": 1.22}, "agreement": "The slab's 4 methods with dispersion span 0.30 eV, or 25% of r²SCAN+rVV10's value.", "zero_point_term_to_add_eV": {"r²SCAN+rVV10": -0.16}}, {"quantity": "adsorption energy", "definition": "The energy of the adsorbed complex less that of the reactants apart. It's negative where the gas binds, before it reacts. Only places near the reacting sites were searched.", "eV": {"r²SCAN+rVV10": -1.06, "HSE06-D3(BJ)": -1.13, "rev-vdW-DF2": -0.62, "RPBE": 0.53, "ωB97M-V": -1.09}, "agreement": "The slab's 4 methods with dispersion agree on the sign, and span 0.51 eV, or 48% of r²SCAN+rVV10's value. RPBE, without dispersion, has the opposite sign to r²SCAN+rVV10.", "zero_point_term_to_add_eV": {"r²SCAN+rVV10": 0.01}}, {"quantity": "reaction energy", "definition": "The energy of the products apart less that of the reactants apart. It's negative where the step releases energy. The surface after was relaxed from this path's end, and may not be in its lowest form.", "eV": {"r²SCAN+rVV10": 0.15, "HSE06-D3(BJ)": 0.06, "rev-vdW-DF2": 0.3, "RPBE": 0.93, "ωB97M-V": 0.13}, "agreement": "The slab's 4 methods with dispersion agree on the sign, and span 0.24 eV, or 160% of r²SCAN+rVV10's value. RPBE, without dispersion, has the same sign as r²SCAN+rVV10.", "zero_point_term_to_add_eV": {"r²SCAN+rVV10": -0.15}}, {"quantity": "reaction energy to the lowest product found", "definition": "The same equation's energy, to the lowest product of a separate search over sites and conformers, which a learned potential proposed and DFT relaxed. No path to that product was calculated. This case's series take this value. Its route or site, before it relaxed: at an OH bonded to one Sn, with that group's own hydrogen, from a start that also touches an OH bonded to two Sn. In it O160 is bonded to H168, Sn150 and Sn145; O171 is bonded to Sn181 and Sn140; Sn181 is bonded to O171, O174, Cl182, Cl185 and Cl184.", "eV": {"r²SCAN+rVV10": -0.06, "HSE06-D3(BJ)": -0.15, "rev-vdW-DF2": 0.15, "RPBE": 0.81, "ωB97M-V": -0.11}, "agreement": "The slab's 4 methods with dispersion disagree on the sign, and span 0.30 eV. RPBE, without dispersion, has the opposite sign to r²SCAN+rVV10."}, {"quantity": "reaction energy before anything leaves", "definition": "The energy of the path's end less that of the reactants apart.", "eV": {"r²SCAN+rVV10": -0.34, "HSE06-D3(BJ)": -0.45, "rev-vdW-DF2": -0.13, "RPBE": 0.94, "ωB97M-V": -0.28}, "agreement": "The slab's 4 methods with dispersion agree on the sign, and span 0.32 eV, or 94% of r²SCAN+rVV10's value. RPBE, without dispersion, has the opposite sign to r²SCAN+rVV10.", "zero_point_term_to_add_eV": {"r²SCAN+rVV10": -0.09}}, {"quantity": "desorption energy of what leaves", "definition": "The energy of the products apart less that of the path's end. It includes the surface's relaxation afterwards, and no barrier to it was searched for.", "eV": {"r²SCAN+rVV10": 0.49, "HSE06-D3(BJ)": 0.51, "rev-vdW-DF2": 0.43, "RPBE": -0.01, "ωB97M-V": 0.41}, "agreement": "The slab's 4 methods with dispersion agree on the sign, and span 0.10 eV, or 20% of r²SCAN+rVV10's value.", "zero_point_term_to_add_eV": {"r²SCAN+rVV10": -0.06}}], "states": {"about": "All of these are r²SCAN+rVV10's, unless a key names another method. An atom's number is its place in the cell, and a bonded neighbour is any atom within about 1.3 times the sum of the covalent radii, which at a saddle can be a mere contact. Energies count from the surface before the step, with any arriving gas far away. Stiff vibrations are the harmonic ones above 1300 cm⁻¹, of the atoms around the reacting bonds alone. A slab's gap and edges are those of the whole thin slab at its k-points, surface states and underside included, so they aren't the material's own. Where a molecule has no bound empty level, its LUMO is a state of its box. The dipole is the whole cell's, and is positive where its positive end is on top.", "in_order": [{"state": "the surface before the step", "is": "a minimum", "lengths_Å": {"O161–H167": 1.0, "H175–O161": 3.18, "O174–H175": 0.97}, "stiff_vibrations_per_cm": [3002, 3735], "bonded_neighbours_Å": {"O161": "H167 1.00, Sn150 2.10, Sn147 2.11", "H167": "O161 1.00", "O174": "H175 0.97, Sn144 2.02", "H175": "O174 0.97"}, "bader_charges_e": {"O161": -1.27, "H167": 0.64, "O174": -1.24, "H175": 0.59}, "gap_eV": {"r²SCAN+rVV10": 2.29, "HSE06-D3(BJ)": 3.39}, "band_edges_from_the_vacuum_eV": {"r²SCAN+rVV10": {"highest_filled": -7.49, "lowest_empty": -5.2}, "HSE06-D3(BJ)": {"highest_filled": -8.39, "lowest_empty": -5.0}}, "dipole_e_Å": -0.01}, {"state": "the arriving gas", "is": "a molecule of SnCl₄", "lengths_Å": {"Sn181–Cl182": 2.3}, "bonded_neighbours_Å": {"Sn181": "Cl185 2.30, Cl183 2.30, Cl184 2.30, Cl182 2.30", "Cl182": "Sn181 2.30"}, "bader_charges_e": {"Sn181": 2.08, "Cl182": -0.52}, "homo_lumo_gap_eV": {"r²SCAN+rVV10": 4.75, "HSE06-D3(BJ)": 5.72}}, {"state": "the adsorbed complex", "is": "a minimum off the path, the lowest that was found with the gas whole, which may lie at another site", "energy_eV": -1.06, "lengths_Å": {"Sn181–Cl182": 2.37, "Sn181–O172": 2.19, "Sn181–O174": 2.23}, "stiff_vibrations_per_cm": [3387, 3711], "bonded_neighbours_Å": {"O172": "H179 0.97, Sn142 2.06, Sn181 2.19", "O174": "H175 0.97, Sn144 2.07, Sn181 2.23", "Sn181": "O172 2.19, O174 2.23, Cl183 2.36, Cl182 2.37, Cl184 2.38, Cl185 2.48", "Cl182": "Sn181 2.37"}, "bader_charges_e": {"O172": -1.27, "O174": -1.25, "Sn181": 2.27, "Cl182": -0.59, "sum over the atoms from the gas": -0.11}, "gap_eV": {"r²SCAN+rVV10": 1.31, "HSE06-D3(BJ)": 2.13}, "dipole_e_Å": -0.99, "other_bonds_since_the_reactants": "O172–Sn181 formed"}, {"state": "the path's start", "is": "a minimum", "energy_eV": -0.58, "lengths_Å": {"H167–Cl182": 1.9, "Sn181–O174": 2.17, "O161–H167": 1.03, "H175–O161": 2.26, "Sn181–Cl182": 4.86, "O174–H175": 0.97}, "other_bonds_since_the_reactants": "O172–Sn181 formed"}, {"state": "the path's end", "is": "a minimum", "energy_eV": -0.34, "lengths_Å": {"H167–Cl182": 1.39, "Sn181–O174": 2.06, "O161–H167": 1.44, "H175–O161": 1.77, "Sn181–Cl182": 4.64, "O174–H175": 1.0}, "stiff_vibrations_per_cm": [1564, 3097], "bonded_neighbours_Å": {"O161": "Sn147 2.05, Sn150 2.05", "H167": "Cl182 1.39", "O174": "H175 1.00, Sn181 2.06, Sn144 2.13", "H175": "O174 1.00", "Sn181": "O174 2.06, O172 2.16, Cl183 2.30, Cl184 2.35, Cl185 2.36", "Cl182": "H167 1.39"}, "bader_charges_e": {"O161": -1.27, "H167": 0.46, "O174": -1.27, "H175": 0.63, "Sn181": 2.27, "Cl182": -0.54}, "gap_eV": {"r²SCAN+rVV10": 1.85, "HSE06-D3(BJ)": 2.73}, "dipole_e_Å": -0.57, "other_bonds_since_the_reactants": "O172–Sn181 formed"}, {"state": "the surface after the step", "is": "a minimum", "lengths_Å": {"Sn181–O174": 2.03, "H175–O161": 1.56, "O174–H175": 1.04}, "stiff_vibrations_per_cm": [1372, 2371], "bonded_neighbours_Å": {"O161": "Sn147 2.02, Sn150 2.03", "O174": "H175 1.04, Sn181 2.03, Sn144 2.12", "H175": "O174 1.04", "Sn181": "O174 2.03, O172 2.17, Cl183 2.31, Cl184 2.35, Cl185 2.36"}, "bader_charges_e": {"O161": -1.26, "O174": -1.28, "H175": 0.64, "Sn181": 2.27}, "gap_eV": {"r²SCAN+rVV10": 2.27, "HSE06-D3(BJ)": 3.22}, "band_edges_from_the_vacuum_eV": {"r²SCAN+rVV10": {"highest_filled": -7.99, "lowest_empty": -5.73}, "HSE06-D3(BJ)": {"highest_filled": -8.75, "lowest_empty": -5.52}}, "dipole_e_Å": -0.37, "other_bonds_since_the_reactants": "O172–Sn181 formed"}, {"state": "the leaving gas", "is": "a molecule of HCl", "lengths_Å": {"H167–Cl182": 1.28}, "stiff_vibrations_per_cm": [2968], "bonded_neighbours_Å": {"H167": "Cl182 1.28", "Cl182": "H167 1.28"}, "bader_charges_e": {"H167": 0.29, "Cl182": -0.29}, "homo_lumo_gap_eV": {"r²SCAN+rVV10": 7.77, "HSE06-D3(BJ)": 8.29}}]}, "structures": {"about": "Positions in Å of the reacting groups and the atoms that hold them, with the vacuum along +z. The slab is periodic in its plane, so two bonded atoms may be printed a cell apart. The minima and saddles are r²SCAN+rVV10's.", "the path's start": "Sn144 5.90 8.27 18.50; Sn147 2.68 10.13 18.43; Sn150 5.29 11.96 18.47; O161 4.06 10.91 19.79; H167 3.50 11.25 20.58; O172 3.25 6.61 20.55; O174 5.55 8.35 20.57; H175 5.27 9.27 20.76; Sn181 4.52 7.20 22.09; Cl182 1.97 11.32 21.71; Cl183 6.36 5.85 22.40; Cl184 4.48 9.24 23.18; Cl185 2.95 6.09 23.46", "the path's end": "Sn144 5.89 8.28 18.45; Sn147 2.70 10.16 18.46; Sn150 5.28 11.95 18.48; O161 4.09 10.88 19.78; H167 3.54 11.50 20.97; O172 3.27 6.66 20.52; O174 5.44 8.63 20.50; H175 5.01 9.53 20.43; Sn181 4.49 7.61 22.02; Cl182 2.98 12.00 22.14; Cl183 5.41 5.56 22.52; Cl184 5.71 8.94 23.53; Cl185 2.38 8.34 22.77"}, "notes_on_the_results": {"doubts": ["The path's start is a minimum at -0.58 eV in r²SCAN+rVV10, in which Sn181–Cl182 parted already. No saddle was located for that, and the path covers only the way on from there."]}, "run_times": ["search for the step's paths with the learned potential PET-MAD and D3(BJ) (185 atoms): 7,197 s on 16 vCPUs (Intel Xeon).", "first guesses at the step's saddles with the learned potential PET-MAD and D3(BJ) (185 atoms): 468 s on 16 vCPUs (Intel Xeon).", "searches for saddles and their ends with a learned potential, and not DFT, 3 runs (185 atoms): 41 to 307 s each on one shared H100.", "turning groups about their bonds, with no energies: 5 s on 4 vCPUs (AMD EPYC).", "relaxations with a learned potential, and not DFT, 2 runs (183 to 185 atoms): 36 to 52 s each on one shared H100.", "checks of the proposed structures with the learned potential PET-MAD and D3(BJ), 2 runs (185 atoms): 59 to 533 s each on 8 vCPUs (AMD EPYC).", "r²SCAN+rVV10 relaxation in our DFT code, with the learned potential PET-MAD choosing the steps, 9 runs (180 to 185 atoms): 51 to 191 s each on 16 vCPUs (AMD EPYC, Intel Xeon).", "r²SCAN+rVV10 single point in our DFT code, with a search for lower electronic states, 11 runs (180 to 185 atoms): 71 to 347 s each on 16 vCPUs (AMD EPYC, AMD EPYC 9755, Intel Xeon).", "r²SCAN+rVV10 relaxation of a molecule in our DFT code, with the learned potential PET-MAD choosing the steps, 2 runs (2 to 5 atoms): 23 to 39 s each on 8 vCPUs (AMD EPYC, Intel Xeon).", "r²SCAN+rVV10 single point of a molecule in our DFT code, with a search for lower electronic states, 2 runs (2 to 5 atoms): 25 to 26 s each on 8 vCPUs (AMD EPYC).", "r²SCAN+rVV10 search for saddles and their ends in our DFT code, with the learned potential PET-MAD choosing the steps (185 atoms): 2,646 s on 16 vCPUs (Intel Xeon).", "search for the lowest product with the learned potential PET-MAD and D3(BJ) (185 atoms): 882 s on 16 vCPUs (AMD EPYC).", "rev-vdW-DF2 single point in our DFT code, with a search for lower electronic states, 2 runs (180 to 183 atoms): 86 to 87 s each on 16 vCPUs (AMD EPYC).", "RPBE single point in our DFT code, with a search for lower electronic states, 2 runs (180 to 183 atoms): 76 to 85 s each on 16 vCPUs (AMD EPYC, Intel Xeon 6975P-C).", "HSE06-D3(BJ) single point in our DFT code, with a search for lower electronic states (183 atoms): 19 s on one H100.", "ωB97M-V single point in our DFT code, with a search for lower electronic states, 2 runs (180 to 183 atoms): 34 to 37 s each on one H100.", "rev-vdW-DF2 single point of a molecule in our DFT code, with a search for lower electronic states, 2 runs (2 to 5 atoms): 28 to 39 s each on 8 vCPUs (Intel Xeon).", "RPBE single point of a molecule in our DFT code, with a search for lower electronic states, 2 runs (2 to 5 atoms): 21 to 34 s each on 8 vCPUs (Intel Xeon).", "HSE06-D3(BJ) single point of a molecule in our DFT code, with a search for lower electronic states, 2 runs (2 to 5 atoms): 29 to 83 s each on 8 vCPUs (Intel Xeon).", "ωB97M-V single point of a molecule in our DFT code, with a search for lower electronic states, 2 runs (2 to 5 atoms): 89 to 120 s each on 8 vCPUs (Intel Xeon).", "HSE06-D3(BJ) single point in our DFT code, with a search for lower electronic states (180 atoms): 20 s on one H200.", "rev-vdW-DF2 single points on 3 structures in our DFT code, with a search for lower electronic states (185 atoms): 481 s on 16 vCPUs (Intel Xeon).", "RPBE single points on 3 structures in our DFT code, with a search for lower electronic states (185 atoms): 602 s on 16 vCPUs (Intel Xeon).", "HSE06-D3(BJ) single points on 3 structures in our DFT code, with a search for lower electronic states (185 atoms): 58 s on one H100.", "ωB97M-V single points on 3 structures in our DFT code, with a search for lower electronic states (185 atoms): 109 s on one H100.", "r²SCAN+rVV10 force constants by finite differences in our DFT code, 4 runs (180 to 185 atoms): 633 to 2,650 s each on 16 vCPUs (AMD EPYC, Intel Xeon).", "r²SCAN+rVV10 force constants by finite differences in our DFT code, 2 runs (2 to 5 atoms): 71 to 289 s each on 8 vCPUs (Intel Xeon)."]}